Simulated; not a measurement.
{"formula": "LiSrBi", "space_group": "Pnma", "property": "Bader charges", "method": {"name": "r²SCAN+rVV10, with Bader's analysis of the density", "program": "our DFT code", "known_error": "In our tests on over 100 crystals, our DFT code's and VASP's mean charges of an element differed by 0.01 e in the median, and by about 0.3 e at most, in perchlorates, where our DFT code's match a calculation with all the electrons."}, "notes": ["A Bader charge is not an oxidation state: in a salt it's usually smaller, and in an alloy it also counts how the atoms share the space.", "Our own script averages the atoms' charges, and gives any maximum of the density on a bond between two like atoms of a non-metal or metalloid to those atoms.", "The values leave out spin–orbit coupling.", "The remaining notes are on the crystal's structure and ground state.", "The ground state's two gaps alone don't show whether spin–orbit coupling has inverted the bands.", "Without spin–orbit coupling, the gap in r²SCAN+rVV10 of a compound of Pb, Bi or Po can be far wider than the real one, as it is in PbTe and Bi₂Te₃.", "With spin–orbit coupling a gap in r²SCAN+rVV10 is usually too narrow, unless the bands are inverted, so it needn't be nearer the real one than the gap without."], "caution": "The crystal's structure or ground state is in some doubt; see the notes after the results.", "values": {"mean_charges_e": {"Li": 0.86, "Sr": 1.36, "Bi": -2.22}, "mean_basin_volumes_Å3": {"Li": 4.2, "Sr": 21.8, "Bi": 59.7}}, "structure": {"cell": {"a": 8.148, "b": 4.894, "c": 8.594}, "sites": [["Li", "4c", 0.1589, 0.25, 0.0753], ["Sr", "4c", 0.0038, 0.25, 0.7077], ["Bi", "4c", 0.276, 0.25, 0.4062]], "relaxed_in": "r²SCAN+rVV10", "starting_structure": "a calculated one from the Materials Project"}, "ground_state": {"method": "r²SCAN+rVV10", "program": "our DFT code", "energy_above_hull_meV_per_atom": 0, "magnetic_order": "none"}, "notes_on_the_results": {"notes": ["The remaining notes are on the crystal's structure and ground state.", "Only estimates put some other structures of this formula higher, so one may still be lower. They rest partly on a stored DFT result in our DFT code's r²SCAN, shifted by a fit to the scale of our DFT code's r²SCAN+rVV10, and partly on a structure that a learned potential relaxed, and DFT didn't."]}, "run_times": {"this_property": ["Our DFT code, r²SCAN+rVV10 single point with Bader charges (12 atoms, 128 k-points): 27 s on 4 vCPUs (AMD EPYC)."]}}